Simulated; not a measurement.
{"formula": "LiBr", "space_group": "Fm-3m", "property": "relaxed structure and ground state", "method": {"name": "optB86b-vdW", "program": "VASP 6.6.1", "in_general": "The crystal is relaxed with density functional theory in VASP, a plane-wave PAW code, using optB86b-vdW, a nonlocal van der Waals functional, with spin. DFT starts from a learned potential's guess (PET-MAD or PET-OMat) where that lies near the starting structure, and from the starting structure too where the guess goes far. A few collinear magnetic orders are tried wherever a moment survives, and the relaxation keeps the starting symmetry unless such an order lowers it. All this is at 0 K, for perfectly ordered crystals, without zero-point energy, spin–orbit coupling or a Hubbard U. VASP gives the energies, forces and stresses, and our own optimiser moves the atoms and the cell, with the stress corrected for the finite cutoff."}, "structure": {"cell": {"a": 5.453}, "sites": [["Li", "4a", 0, 0, 0], ["Br", "4b", 0.5, 0.5, 0.5]], "relaxed_in": "optB86b-vdW", "starting_structure": "a measured one from the Crystallography Open Database", "before_relaxation": {"space_group": "Fm-3m", "cell": {"a": 5.501}, "sites": [["Li", "4a", 0, 0, 0], ["Br", "4b", 0.5, 0.5, 0.5]]}}, "values": {"volume_Å3_per_atom": 20.27, "density_g_per_cm3": 3.56, "formation_energy_eV_per_atom": -1.607, "band_gap_eV": 5.05, "least_direct_gap_eV": 5.05, "magnetic_order": "none"}, "measured": ["Measured at an unlisted temperature: a = 5.501 Å (Wyckoff, Crystal Structures, volume 1, 1963; COD 9008664). The relaxed volume is 2.6% smaller."], "notes_on_the_results": {"notes": ["Relaxed LiBr: space group Fm-3m, 2 atoms in the primitive cell, 20.27 Å³ per atom, 3.56 g/cm³", "Neighbours: Li has 6 Br at 2.73 Å [LiBr₆ octahedron]. Br has 6 Li at 2.73 Å. The shortest Li–Li distance is 3.86 Å.", "Formation energy: −1.607 eV per atom, from bcc Li (space group Im-3m) and solid Br₂ (space group Cmce).", "Magnetism: no moments survive from a start with parallel spins.", "Band gap (optB86b-vdW): 5.05 eV, direct, at Γ. The valence bands are as high at a point near k = (0.18, 0.18, 0), to within 0.01 eV. Here k is in the reciprocal axes of the conventional cell."]}, "run_times": {"this_calculation": ["VASP, optB86b-vdW single point, 2 runs (2 atoms): 7 s (5×5×5 k-mesh, spin-polarised, light settings) and 9 s (8×8×8 k-mesh) on 16 vCPUs.", "The learned potential PET-OMat, finite-difference Hessian to precondition DFT's relaxation (2 atoms): 9 s on 4 vCPUs (AMD EPYC).", "VASP, optB86b-vdW relaxation (2 atoms, 5×5×5 k-mesh, 3 steps): 13 s on 16 vCPUs (AMD EPYC).", "VASP, optB86b-vdW single point with band energies (2 atoms, 6×6×6 k-mesh, bands at 77 k-points): 13 s on 16 vCPUs (AMD EPYC).", "Together these used 12 vCPU-minutes."]}}